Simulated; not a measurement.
{"formula": "Tl4Y3US8", "space_group": "R-3m", "property": "orbital make-up of the electronic states", "method": {"name": "r²SCAN+rVV10, with Löwdin's projections of the states", "program": "our DFT code", "known_error": "In our tests on 61 crystals, our DFT code and VASP agreed within 0.05 eV on a centre and 1 point on a share nine times in ten, but another choice of orbitals often changes a share by 10 to 60% of itself, and typically moves a centre by 0.1 eV, or by 0.3 for an early metal's d and 0.7 for a metal's p."}, "notes": ["Our DFT code projects the states on free atoms' orbitals, made orthogonal by Löwdin's method, and our own script averages over energy, so counts and shares are approximate.", "A shell's centre is the mean energy of the middle 80% of its filled states, over all its element's atoms, and its marks are the means around their 10% and 90% points. Its count includes its share of the bonds, so a formally empty shell has one too.", "Energies are from the valence-band top, and states are counted down to −12 eV, or −17 for Tl 6s, Tl 6p, Y 4d, U 6d and S 3p. A shell may have gaps between its marks, so its centre is a mean and needn't be a level. Weight in a distant band can pull a mark far out, and the centre too.", "In reality the 5f states of U are much changed by spin–orbit coupling and by correlation, which are left out, so their figures are only a rough guide.", "The shares of the highest filled and the lowest empty state are means over any states that are degenerate with them. Those within 0.3 eV can differ, since a flatter band nearby can outweigh that state.", "The rest of the states lies in shells that aren't named, such as most elements' outer s, or in no orbital, as between the atoms. Most metals' empty p shells aren't projected on, so their neighbours' counts and shares take in part of that weight.", "The d shells of Y and U are wide enough to take in part of the neighbours' states, so their weight in the filled states can be too high.", "These states are calculated without spin–orbit coupling, which would split Tl 6p, and could mix or swap the make-up of the band edges.", "The remaining notes are on the crystal's structure and ground state.", "A partly filled 5f shell has several states in r²SCAN, and a calculation can end in one that is up to 0.1 eV per atom above the lowest, with another gap and another ranking of the magnetic orders.", "The ground state's moments on uranium are the spins alone, without the orbital moments that spin–orbit coupling brings. The real moments on uranium, and their order, may be quite different, or they may vanish.", "r²SCAN puts the filled 5f levels of uranium too high and the empty ones too low, so the real gap may be much wider than r²SCAN's. The ground state leaves out spin–orbit coupling, which may narrow or close its gap.", "r²SCAN+rVV10 can choose the wrong magnetic order, or give one to a crystal that really has none."], "caution": "The crystal's structure or ground state is in some doubt; see the notes after the results.", "values": {"filled_shells": {"Tl 6s": {"electrons_per_atom": 1.9, "centre_eV": -5.81, "lower_mark_eV": -7.4, "upper_mark_eV": -2.6}, "Tl 6p": {"electrons_per_atom": 0.9, "centre_eV": null, "lower_mark_eV": null, "upper_mark_eV": -3.3}, "Y 4d": {"electrons_per_atom": 1.7, "centre_eV": null, "lower_mark_eV": null, "upper_mark_eV": -2.7}, "U 6d": {"electrons_per_atom": 2.0, "centre_eV": null, "lower_mark_eV": null, "upper_mark_eV": -3.1}, "U 5f": {"electrons_per_atom": 3.1, "centre_eV": -0.42, "lower_mark_eV": -3.0, "upper_mark_eV": -0.1}, "S 3p": {"electrons_per_atom": 4.7, "centre_eV": -3.84, "lower_mark_eV": -5.4, "upper_mark_eV": -2.7}}, "shares_within_0.3_eV_of_the_valence_band_top_percent": {"U 5f": 87, "Y 4d": 5, "S 3p": 4, "Tl 6p": 2, "the rest": 1}, "shares_within_0.3_eV_of_the_conduction_band_bottom_percent": {"Tl 6p": 38, "Y 4d": 23, "S 3p": 12, "U 5f": 8, "U 6d": 7, "Tl 6s": 1, "the rest": 12}, "shares_of_the_highest_filled_state_percent": {"U 5f": 86, "S 3p": 8, "Y 4d": 4, "Tl 6p": 1, "the rest": 1}, "shares_of_the_lowest_empty_state_percent": {"Tl 6p": 61, "S 3p": 17, "U 5f": 8, "Y 4d": 1, "the rest": 12}}, "structure": {"cell": {"a": 8.048, "c": 22.371}, "sites": [["Tl", "3a", 0, 0, 0], ["Tl", "9e", 0.5, 0, 0], ["Y", "9d", 0.5, 0, 0.5], ["U", "3b", 0, 0, 0.5], ["S", "6c", 0, 0, 0.233], ["S", "18h", 0.1691, 0.8309, 0.5671]], "relaxed_in": "r²SCAN+rVV10", "starting_structure": "a calculated one from the Alexandria database"}, "ground_state": {"method": "r²SCAN+rVV10", "program": "our DFT code", "energy_above_hull_meV_per_atom": 19, "magnetic_order": "antiferromagnetic", "kind_of_order_is_decided_in_this_method": false}, "notes_on_the_results": {"notes": ["Part of Tl 6p lies far down, among the s bands, which pull its lower mark down to −13.6 eV, and can pull its centre too, which comes out at −6.07 eV, so neither is given as a value.", "Part of Y 4d lies far down, among the s bands, which pull its lower mark down to −13.1 eV, and can pull its centre too, which comes out at −5.00 eV, so neither is given as a value.", "Part of U 6d lies far down, among the s bands, which pull its lower mark down to −13.8 eV, and can pull its centre too, which comes out at −5.81 eV, so neither is given as a value.", "The remaining notes are on the crystal's structure and ground state.", "The magnetic order is undecided, since the lowest states are too close to rank with confidence.", "The gap depends on the order: in r²SCAN+rVV10 and on the same k-points, another state, with a net moment of 3.0 μB per formula unit, has a gap that is 0.13 eV narrower."]}, "run_times": {"this_property": ["Our DFT code, r²SCAN+rVV10 single point with density of states (32 atoms, 48 k-points, 320-point k-mesh for the density of states, spin-polarised): 21 min on 16 vCPUs (AMD EPYC)."]}}